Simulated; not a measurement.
{"formula": "La2RuGa12", "space_group": "P4/nbm", "property": "electric field gradients and quadrupole couplings", "method": {"name": "r²SCAN", "program": "dft", "known_error": "In our tests on 74 crystals, 83 quadrupole couplings of various elements lay typically 10% from the measured ones, and within 25% four times in five, though small ones can be far off."}, "notes": ["The gradients are for atoms at rest. Vzz is the tensor's principal value of largest size. A coupling is the size of eQVzz/h, for the isotope's tabulated quadrupole moment Q (Stone, IAEA, INDC(NDS)-0833, 2021). A site's number counts its element's sites in the structure's order."], "caution": "Some of these results are doubtful; see the notes after them.", "values": {"sites": {"La": {"Vzz_1e21_V_per_m2": 3.34, "asymmetry": 0.25, "isotope": "139La", "quadrupole_coupling_size_MHz": 16.6, "highest_NQR_line_MHz": 3.54}, "Ru": {"Vzz_1e21_V_per_m2": null}, "Ga1": {"Vzz_1e21_V_per_m2": 0.52, "asymmetry": 0.0, "Vzz_axis": "along c (towards a neighbouring Ga)", "isotope": "69Ga", "quadrupole_coupling_size_MHz": 2.15, "highest_NQR_line_MHz": 1.08}, "Ga2": {"Vzz_1e21_V_per_m2": -2.07, "asymmetry": 0.0, "Vzz_axis": "along c (towards a neighbouring Ga)", "isotope": "69Ga", "quadrupole_coupling_size_MHz": 8.56, "highest_NQR_line_MHz": 4.28}, "Ga3": {"Vzz_1e21_V_per_m2": 9.46, "asymmetry": 0.29, "Vzz_axis": "at right angles to c", "isotope": "69Ga", "quadrupole_coupling_size_MHz": 39.1, "highest_NQR_line_MHz": 19.8}, "Ga4": {"Vzz_1e21_V_per_m2": -9.06, "asymmetry": 0.84, "Vzz_axis": "towards a neighbouring Ga", "isotope": "69Ga", "quadrupole_coupling_size_MHz": 37.5, "highest_NQR_line_MHz": 20.8}}}, "structure": {"origin_choice": 2, "cell": {"a": 6.067, "c": 15.958}, "sites": [["La", "4h", 0.75, 0.25, 0.2422], ["Ru", "2c", 0.75, 0.25, 0], ["Ga", "4g", 0.25, 0.25, 0.1838], ["Ga", "4g", 0.25, 0.25, 0.3378], ["Ga", "8m", -0.0001, 1.0001, 0.0845], ["Ga", "8m", 0.028, 0.972, 0.5756]], "relaxed_in": "r²SCAN", "starting_structure": "a calculated one from the Alexandria database"}, "ground_state": {"method": "r²SCAN", "program": "dft", "energy_above_hull_meV_per_atom": 32, "magnetic_order": "none"}, "notes_on_the_results": {"notes": ["In 10²¹ V/m², Vzz comes out as −0.22 (asymmetry 0.00) at Ru. That isn't given as a value, since it changes much with the k-points.", "At Ga1, a coarser mesh of k-points changes the gradient by 6%.", "By Löwdin's projections, Ga2's p orbital along the axis of Vzz holds 0.77 electrons, and the two across it 0.76 each on average; Ga3's p orbital along the axis of Vzz holds 0.55 electrons, and the two across it 0.72 each on average; Ga4's p orbital along the axis of Vzz holds 0.76 electrons, and the two across it 0.58 each on average. These counts move charge from anions to cations, so they compare only between sites with like neighbours, and to about 0.03 electron. In our tests an imbalance of under 0.2 electron followed the gradient poorly.", "At La, a coarser mesh of k-points may change the gradient by up to a quarter, or by 0.04 × 10²¹ V/m² where it is small.", "Where the asymmetry is near 1, Vzz's sign and axis say little.", "The remaining notes are on the crystal's structure and ground state.", "The crystal's relaxation moved far from the starting structure."]}, "run_times": {"this_property": ["r²SCAN single point with electric field gradients, 2 runs (30 atoms): 31 s (100 k-points) and 38 s (196 k-points) on 16 vCPUs (Intel Xeon).", "r²SCAN single point (30 atoms, 144 k-points): 73 s on 16 vCPUs (Intel Xeon).", "Together these used 38 vCPU-minutes."]}}